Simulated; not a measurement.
{"formula": "CaYIn", "space_group": "P6_3/mmc", "property": "relaxed structure and formation energy", "method": {"name": "r²SCAN", "program": "dft", "known_error": "On alloys and other crystals with few anions or none in our tests, it missed measured formation enthalpies by 0.05 eV per atom and volumes by 1.5% on average. Its competing phases and elements may have used one too. Put on one zero, their energies agreed within 0.13 meV per atom in nine of ten, but about one magnetic run in fifty ended in another state."}, "notes": ["A learned potential took the relaxation's first steps, and DFT finished it. No distortion of lower symmetry was looked for, except any that an order of spins or orbitals brings, so the crystal may be unstable against one.", "The hull is built from a list of measured and predicted phases of these elements, in the same method. Most of those were relaxed by a learned potential and then loosely by DFT, which in a few left the potential's cell as it was.", "In our tests the cohesive energies of 22 transition metals missed by 0.4 eV per atom on average, and a compound carries its elements' errors in proportion.", "The states at the Fermi level are averaged over about 0.1 eV.", "The formation energy is relative to fcc Ca, hcp Y (ferromagnetic in r²SCAN, unlike the real metal; the moments lower that metal by about 40 meV per Y atom) and tetragonal In."], "values": {"formation_energy_eV_per_atom": -0.513, "energy_above_hull_meV_per_atom": 0, "cohesive_energy_eV_per_atom": 3.38, "band_gap_eV": 0.0, "states_at_fermi_level_per_eV_per_atom": 0.15, "unenhanced_sommerfeld_coefficient_mJ_per_K2_per_mol_of_atoms": 0.35, "density_g_per_cm3": 4.63, "volume_Å3_per_atom": 29.16, "magnetic_order": "none", "dimensions_of_bonding": 3, "is_polar": false, "nearest_neighbours_Å": {"Y–In": 3.12, "Ca–Ca": 3.45}, "neighbours": {"Ca": "2 Ca at 3.45 Å, 6 Y at 3.57 Å and 6 In at 3.57 Å", "Y": "5 In (3 at 3.12 and 2 at 3.45 Å) and 6 Ca at 3.57 Å", "In": "5 Y (3 at 3.12 and 2 at 3.45 Å) and 6 Ca at 3.57 Å"}, "lowest_mixture_of_other_formulas": [{"formula": "Ca8In3", "space_group": "P-1", "share_of_atoms": 0.407, "formation_energy_eV_per_atom": -0.423, "structure_is_from": "the Materials Project"}, {"formula": "Y3In2", "space_group": "I4/mcm", "share_of_atoms": 0.37, "formation_energy_eV_per_atom": -0.592, "structure_is_by_analogy": true}, {"formula": "CaY3In2", "space_group": "Pmma", "share_of_atoms": 0.222, "formation_energy_eV_per_atom": -0.505, "structure_is_from": "Alexandria"}], "energy_above_that_mixture_meV_per_atom": -9}, "structure": {"cell": {"a": 5.407, "c": 6.909}, "sites": [["Ca", "2a", 0, 0, 0], ["Y", "2c", "1/3", "2/3", 0.25], ["In", "2d", "1/3", "2/3", 0.75]], "relaxed_in": "r²SCAN", "before_relaxation": {"source": "a calculated one from the Open Quantum Materials Database", "space_group": "P6_3/mmc", "cell": {"a": 5.421, "c": 6.879}, "sites": [["Ca", "2a", 0, 0, 0], ["Y", "2c", "1/3", "2/3", 0.25], ["In", "2d", "1/3", "2/3", 0.75]]}}, "notes_on_the_results": {"notes": ["Learned potentials relaxed some other structures of this formula and put them higher, and DFT didn't calculate them. The nearest is in space group P-62m, and is estimated to lie about 120 meV per atom higher.", "The relaxed crystal is itself among the listed phases, one from OQMD.", "No lower state came from starting with parallel spins.", "It has no gap, as the valence and conduction bands overlap, by at least 0.47 eV."]}, "run_times": {"relaxation_and_ground_state": ["The learned potential PET-MAD, first guess at the structure, which DFT may not use (6 atoms): 14 s on 4 vCPUs (Intel Xeon).", "r²SCAN single point, 5 runs (6 atoms): from 6 s (245 k-points, spin-polarised, light settings) to 11 s (100 k-points, spin-polarised) on 4 vCPUs (Intel Xeon), summing to 44 s.", "r²SCAN relaxation (6 atoms, 294 k-points, 4 steps): 8 s on 4 vCPUs (Intel Xeon 6975P-C).", "r²SCAN single point with band energies, 4 runs (6 atoms, 384 k-points): from 7 s (bands at 14 k-points) to 17 s (bands at 27 k-points) on 4 vCPUs (Intel Xeon), summing to 52 s.", "Together these used 7.9 vCPU-minutes."]}}